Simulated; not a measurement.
{"formula": "Ti6PtBi", "space_group": "Pm-3", "property": "a calculation that gave no result", "of": {"calculation": "the spins' linear response", "settings": {"transition": "Néel", "functional": "r2SCAN"}}, "method": {"name": "the spins' linear response, for the crystal as relaxed in r²SCAN", "program": "dft"}, "caution": "The crystal's structure or ground state is in some doubt; see the notes after the results.", "structure": {"cell": {"a": 5.15}, "sites": [["Ti", "6f", 0.2372, 0, 0.5], ["Pt", "1a", 0, 0, 0], ["Bi", "1b", 0.5, 0.5, 0.5]], "relaxed_in": "r²SCAN", "starting_structure": "a calculated one from the Open Quantum Materials Database"}, "ground_state": {"method": "r²SCAN", "program": "dft", "energy_above_hull_meV_per_atom": 22, "magnetic_order": "antiferromagnetic", "kind_of_order_is_decided_in_this_method": false}, "notes_on_the_results": {"notes": ["The calculation in r²SCAN gave no ordering temperature. The response couldn't be completed, as happens where a moment dies on the finer mesh or the state is unstable, so there are no values.", "The remaining notes are on the crystal's structure and ground state.", "The magnetic order is undecided, since the lowest states are too close to rank with confidence. Only some starts reach its moments, and DFT often gives such a metal moments that the real one lacks, so this one's may not be real."]}, "run_times": {"this_calculation": ["r²SCAN single point (16 atoms, 54 k-points, spin-polarised, light settings): 22 s on 4 vCPUs (AMD EPYC).", "r²SCAN single point with exchange couplings, stopped by an error (16 atoms, 432 k-points, spin-polarised): 48 min on 16 vCPUs (AMD EPYC).", "Together these used 13 vCPU-hours."]}}